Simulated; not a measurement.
{"formula": "Ca3Zr3WN8", "space_group": "R-3m", "property": "refractive index and optical absorption", "method": {"name": "r²SCAN by independent particles, moved to HSE06's gap, without excitons, local fields, phonons or spin–orbit coupling", "program": "dft", "known_error": "In our tests on 54 crystals with direct gaps over 1.2 eV, it missed the refractive index measured below the gap by 3% on average, while Abbe numbers were about a quarter too high, and absorption near the edge was often only half the measured."}, "notes": ["If p, d or f levels of W form a band edge, spin–orbit coupling mixes them, which can brighten a weak or forbidden transition, though not one that parity forbids, and can shrink the spread between polarisations.", "The onsets share the error of HSE06's gap. In our tests on 150 semiconductors to which it gave 1 to 4 eV, HSE06 missed the measured gap by 0.3 eV on average, and was up to about 1 eV too narrow in ionic ones."], "caution": "Some of these results are doubtful; see the notes after them.", "values": {"refractive_index_at_long_wavelengths": 2.83, "electronic_permittivity": 8.01, "refractive_index_at_589_nm": 3.32, "refractive_index_at_589_nm_by_polarisation": {"across c": 3.49, "along c": 2.96}, "birefringence_at_long_wavelengths": 0.321, "birefringence_at_589_nm": 0.523, "abbe_number": null, "onset_of_direct_absorption_at_1_per_μm_eV": 2.04, "onset_above_band_gap_eV": 0.71, "onset_of_direct_absorption_at_10_per_μm_eV": 2.59, "direct_absorption_at_589_nm_per_μm": 2.1, "efficiency_of_an_ideal_solar_cell_0.5_μm_thick_by_direct_absorption_percent": 15.2}, "structure": {"cell": {"a": 6.464, "c": 16.846}, "sites": [["Ca", "9d", 0.5, 0, 0.5], ["Zr", "9e", 0.5, 0, 0], ["W", "3a", 0, 0, 0], ["N", "6c", 0, 0, 0.2621], ["N", "18h", 0.1543, 0.8457, 0.0664]], "relaxed_in": "r²SCAN", "starting_structure": "a calculated one from the Alexandria database"}, "ground_state": {"method": "r²SCAN", "program": "dft", "energy_above_hull_meV_per_atom": 50, "magnetic_order": "none"}, "notes_on_the_results": {"notes": ["Every transition is moved up by 0.58 eV, which makes the least direct gap 1.33 eV, as in HSE06. That is also its band gap.", "The transition across r²SCAN's least direct gap, at Γ, is forbidden or nearly so: its Kane energy 2|p|²/m is under 0.01 eV. The first transition at that point whose mean Kane energy is 1 eV or more lies 0.72 eV higher.", "Direct absorption that is under 1 per μm, but can still matter in a thick piece, begins at the least direct gap of 1.33 eV.", "Some polarisation reaches 1 per μm at 1.93 eV, and at 2.04 eV all of them do, a spread of 0.11 eV. By axis, it is first reached at 2.04 eV across c and 1.93 eV along c.", "Up to 8 eV, the mean ε₂, smoothed by 0.1 eV, has peaks of 12 at 3.4 eV and 5.6 at 5.2 eV.", "Light of 589 nm lies above the direct gap, so the index there is the real part of a complex one, which we haven't tested and which can change fast with the wavelength. The mean index rises by 0.4344 from 656 to 486 nm, for an Abbe number of 5.3, which doesn't count, since the crystal absorbs at or near those wavelengths.", "Sunlight (AM1.5G) offers 35.3 mA/cm² above the band gap of 1.33 eV, of which a film 500 nm thick on a mirror, with no reflection at its front, absorbs 16.4. With only the radiative loss of a perfect absorber with that gap, a film's efficiency would be 15.2%.", "Spin–orbit coupling, which is left out, narrows the least direct gap by 0.05 eV, and may move the onsets by as much.", "The remaining notes are on the crystal's structure and ground state.", "At its size, the gap in r²SCAN is typically 20 to 40% too narrow, by our tests, and can be under half the real one."]}, "run_times": {"this_property": ["HSE06 single point with band energies (15 atoms, 108 k-points, bands at 2 k-points): 28 s on 16 vCPUs (AMD EPYC).", "r²SCAN single point with independent-particle optics (15 atoms, 196 k-points, 140 bands, k·p interpolation between the k-points): 84 s on 4 vCPUs (AMD EPYC).", "r²SCAN single point with independent-particle optics (15 atoms, 196 k-points, 1 k-point for the optics, 55 empty bands): 19 s on 4 vCPUs (AMD EPYC).", "Together these used 14 vCPU-minutes."]}}